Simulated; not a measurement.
{"formula": "Tl4HgU3O12", "space_group": "Im-3m", "property": "electric field gradients and quadrupole couplings", "method": {"name": "r²SCAN", "program": "dft", "known_error": "In our tests on 74 crystals, 83 quadrupole couplings of various elements lay typically 10% from the measured ones, and within 25% four times in five, though small ones can be far off."}, "notes": ["The gradients are for atoms at rest. Vzz is the tensor's principal value of largest size. A coupling is the size of eQVzz/h, for the isotope's tabulated quadrupole moment Q (Stone, IAEA, INDC(NDS)-0833, 2021). A site's number counts its element's sites in the structure's order. The gradients are calculated with harder PAW data than usual, which can change the gradients at elements other than U by about a tenth.", "Spin–orbit coupling is left out, which can move the gradients at and beside Tl, Hg and U. In our tests it moved some heavy elements' by next to nothing, and Bi's in Bi₂Se₃ by over half.", "The remaining notes are on the crystal's structure and ground state.", "Where empty 5f levels set the gap, that in r²SCAN can be far narrower than a hybrid functional's, and we haven't tested it against measurement.", "With spin–orbit coupling a gap in r²SCAN is usually too narrow, so it needn't be nearer the real one than the gap without."], "structure": {"cell": {"a": 8.677}, "sites": [["Tl", "8c", 0.25, 0.25, 0.25], ["Hg", "2a", 0, 0, 0], ["U", "6b", 0, 0.5, 0.5], ["O", "12d", 0.25, 0, 0.5], ["O", "12e", 0.2758, 0, 0]], "relaxed_in": "r²SCAN", "starting_structure": "a calculated one from the Alexandria database"}, "values": {"sites": {"Tl": {"Vzz_1e21_V_per_m2": 3.45, "asymmetry": 0.0}, "Hg": {"Vzz_1e21_V_per_m2": 0.0}, "U": {"Vzz_1e21_V_per_m2": 33.7, "asymmetry": 0.0, "Vzz_axis": "along ⟨100⟩ (towards a neighbouring O)"}, "O1": {"Vzz_1e21_V_per_m2": 1.9, "asymmetry": 0.0, "isotope": "17O", "quadrupole_coupling_size_MHz": 1.18, "highest_NQR_line_MHz": 0.353}, "O2": {"Vzz_1e21_V_per_m2": 4.27, "asymmetry": 0.0, "isotope": "17O", "quadrupole_coupling_size_MHz": 2.65, "highest_NQR_line_MHz": 0.794}}}, "ground_state": {"method": "r²SCAN", "program": "dft", "energy_above_hull_meV_per_atom": 14, "magnetic_order": "none"}, "notes_on_the_results": {"notes": ["Among the atoms of U, Vzz lies along 3 different directions."]}, "run_times": {"this_property": ["r²SCAN single point with electric field gradients (20 atoms, 5×5×5 k-mesh, 800 eV cutoff): 89 s on 4 vCPUs (Intel Xeon)."]}}